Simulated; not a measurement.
{"formula": "LuNiGe3", "space_group": "Cmmm", "property": "Bader charges", "method": {"name": "r²SCAN, with Bader's analysis of the density", "program": "our DFT code", "known_error": "In our tests on over 100 crystals, our DFT code's and VASP's mean charges of an element differed by 0.01 e in the median, and by about 0.3 e at most, in perchlorates, where our DFT code's match a calculation with all the electrons."}, "notes": ["Sites are numbered by element in the order of the structure's list, and are given only where an element's atoms differ by 0.05 e or more.", "A Bader charge is not an oxidation state: in a salt it's usually smaller, and in an alloy it also counts how the atoms share the space.", "Our own script averages the atoms' charges, and gives any maximum of the density on a bond between two like atoms of a non-metal or metalloid to those atoms.", "Electrons between the atoms, as in an electride, count as an atom's unless the density has a maximum there."], "values": {"mean_charges_e": {"Lu": 1.66, "Ni": -0.58, "Ge": -0.36}, "charges_of_unlike_sites_e": {"Ge1": -0.1, "Ge2": -0.11, "Ge3": -0.87}, "mean_basin_volumes_Å3": {"Lu": 15.0, "Ni": 14.0, "Ge": 19.2}}, "structure": {"cell": {"a": 4.044, "b": 21.333, "c": 4.014}, "sites": [["Lu", "4i", 0, 0.1685, 0], ["Ni", "4j", 0, 0.3887, 0.5], ["Ge", "4i", 0, 0.4425, 0], ["Ge", "4j", 0, 0.0579, 0.5], ["Ge", "4j", 0, 0.2831, 0.5]], "relaxed_in": "r²SCAN", "starting_structure": "a calculated one from the Materials Project"}, "ground_state": {"method": "r²SCAN", "program": "our DFT code", "energy_above_hull_meV_per_atom": 6, "magnetic_order": "none"}, "run_times": {"this_property": ["Our DFT code, r²SCAN single point with Bader charges (10 atoms, 528 k-points): 67 s on 4 vCPUs (AMD EPYC)."]}}